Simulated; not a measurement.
{"molecule": "AlH3(NCMe)", "what": "The cross section and rate for the ionisation of (acetonitrile)trihydridoaluminium by electrons, with its polarisability, in the gas", "formula": "C2H6AlN", "ligands": {"NCMe": "acetonitrile"}, "about": "Each species is calculated as one molecule in vacuum, in its lowest form found. Molecules are chosen to fill series, and some have never been made.", "series": ["The ions of MH3(NCMe), in the gas", "The ions of Al(NCMe)X3, in the gas", "The ions of AlH3L (L neutral), in the gas"], "method": {"structure": "The lowest form found of the neutral, a singlet, from starts that the learned potential OrbMol-v2 proposed. It was relaxed in ωB97X-D3(BJ), in PySCF.", "cross_section": "The binary-encounter-Bethe (BEB) model of Kim and Rudd (Phys. Rev. A 50, 3954), a formula with no fitted constant, on the binding and kinetic energies of Hartree–Fock orbitals from PySCF 2.15.1. Those are in def2-TZVP. The level with the largest share (98%) of the orbital that ωB97X-D3(BJ)'s ion lacks is moved to ωB97M-V's vertical ionisation energy, as is any that lies above that, and the others keep Hartree–Fock's energies, which are often too deep. The rates depend strongly on those levels, so they're rougher than the peak. It's the total over all the ions that a collision gives, but leaves out excitation followed by autoionisation. Orbitals of like energies are listed together. Atoms beyond Ne have that basis uncontracted, and SBKJC core potentials, after Huo and Kim (Chem. Phys. Lett. 319, 576). Ionisation from those cores is left out.", "on_G₀W₀'s_levels": "The same sum, on ωB97X-D3(BJ)'s orbitals in that basis, with their binding energies from PySCF's G₀W₀ (density-fitted, by analytic continuation), and with no level moved. Each estimates a band of the photoelectron spectrum, without spin–orbit coupling, though beyond about 20 eV a real band often breaks up into satellites. Levels that DFT puts deeper than 40 eV only keep DFT's energies, and are marked so. A level's make-up is Löwdin's, in the free atoms' orbitals.", "dipole_and_polarisability": "ωB97M-V without its VV10 term, in PySCF, with all electrons in x2c-TZVPPall and diffuse functions. The polarisability is the electronic part alone, from the dipole in small static fields."}, "checks_against_measurements": ["On 13 measured peak cross sections of main-group molecules (etchants, CO2 and halides of Si, Ga, Ge and Sn), BEB on Hartree–Fock's levels is off by a mean of 1.54 Å² (20.6%), and it misses the limits that were set beforehand (20% in values, 50% in their differences, and 85% of those with the right sign). Its mean signed error is -9.8%, and its largest is 3.71 Å². Its differences between related molecules are 38% off, and 10 of the 11 that are clearly not zero have the right sign. On those 13, BEB on G₀W₀'s levels is off by 22.7%, and misses the limits too. On 7 more (alcohols, oxides of nitrogen and C2H2), which are too few to judge, the two are off by 12.5% and 20.6%, or 16.1% and 19.5% with a rough value for SiMe4.", "The rates, and the cross sections away from the peak, aren't checked.", "On 240 measured photoelectron bands up to 20 eV, of 50 small closed-shell molecules with no metal (matched in order), G₀W₀ is off by a mean of 0.24 eV (1.6%) and at most 1.0 eV, which passes the limit of 3% that was set beforehand. On 58 measured first bands of closed shells, many with heavy atoms, G₀W₀ is off by a mean of 0.15 eV (1.3%) and at most 0.5 eV, which passes the limit of 3% that was set beforehand. Radicals' aren't checked.", "On 16 measured polarisabilities (of hydrides, halides, three metallocenes and OsO4), ωB97M-V is off by a mean of 0.31 Å³ (3.6%), which passes the limit of 6% that was set beforehand, as do its trends. It had no case like this one, so this counts as unchecked."], "vertical_ionisation_energy_eV": {"ωB97M-V": 9.65, "PBE0-D3(BJ)": 9.42, "r²SCAN-D4": 9.28, "B2GP-PLYP-D3(BJ)": 9.63, "CCSD(T)": 9.79}, "Hartree–Fock_orbitals_[binding_eV,kinetic_eV,electrons]": [[10.2, 13.1, 4, "moved to the ionisation energy"], [13.2, 14.3, 2], [14.7, 37.7, 4], [18.4, 27.1, 4], [18.9, 41.4, 2], [20.8, 43.2, 2], [29.7, 38.5, 2], [35.4, 61.0, 2], [308.6, 435.8, 4], [425.6, 601.9, 2]], "BEB_cross_section_Å²": {"10 eV": 0.154, "12 eV": 1.07, "15 eV": 2.43, "20 eV": 4.76, "30 eV": 8.0, "50 eV": 10.2, "70 eV": 10.5, "100 eV": 9.94, "200 eV": 7.6, "500 eV": 4.35, "1000 eV": 2.61}, "its_peak": {"eV": 65, "Å²": 10.5}, "BEB_rate_coefficient_for_Maxwellian_electrons_m³_per_s": {"kT = 2 eV": {"value": 4.7e-16, "with_the_methods'_highest_and_lowest_ionisation_energies": [4.3e-16, 6e-16]}, "kT = 3 eV": {"value": 3.3e-15, "with_the_methods'_highest_and_lowest_ionisation_energies": [3.1e-15, 3.9e-15]}, "kT = 5 eV": {"value": 1.8e-14, "with_the_methods'_highest_and_lowest_ionisation_energies": [1.8e-14, 2.1e-14]}, "kT = 10 eV": {"value": 8.4e-14, "with_the_methods'_highest_and_lowest_ionisation_energies": [8.2e-14, 9e-14]}}, "on_G₀W₀'s_levels": {"G₀W₀_levels_[binding_eV,kinetic_eV,electrons,make-up]": [[10.0, 13.2, 4, "66% H 1s, 30% Al 3p"], [12.5, 16.4, 2, "53% H 1s, 31% Al 3s"], [14.3, 39.1, 4, "51% N 2p, 36% C 2p"], [17.2, 41.4, 2, "44% N 2p, 23% C 2p"], [17.5, 27.9, 4, "63% C 2p, 25% H 1s"], [19.0, 42.2, 2, "39% C 2p"], [26.4, 39.9, 2, "47% C 2s, 24% C 2p"], [30.6, 62.0, 2, "43% N 2s, 28% C 2s"], [282.4, 435.3, 4, "99% C 1s", "DFT's"], [394.1, 601.2, 2, "99% N 1s", "DFT's"]], "BEB_cross_section_Å²": {"10 eV": 0.0191, "12 eV": 0.856, "15 eV": 2.29, "20 eV": 4.79, "30 eV": 8.21, "50 eV": 10.6, "70 eV": 10.9, "100 eV": 10.3, "200 eV": 7.91, "500 eV": 4.53, "1000 eV": 2.72}, "its_peak": {"eV": 66, "Å²": 10.9}, "BEB_rate_coefficient_for_Maxwellian_electrons_m³_per_s": {"kT = 2 eV": 4e-16, "kT = 3 eV": 3e-15, "kT = 5 eV": 1.8e-14, "kT = 10 eV": 8.5e-14}, "agreement": "Its first level, at 9.95 eV, is 3% above ωB97M-V's vertical ionisation energy. Its peak is 4% above that on Hartree–Fock's levels, and its rate at kT = 3 eV is 8% below theirs."}, "in_ωB97M-V": {"dipole_moment_D": 8.46, "mean_polarisability_Å³": 9.67}, "atoms_in_ωB97X-D3(BJ)_Å": "Al 0.000 0.000 0.000; H -0.958 -0.067 -1.276; H 0.957 -1.250 0.270; H -0.517 0.821 1.269; C 3.150 3.018 -1.600; C 2.164 2.072 -1.099; N 1.391 1.331 -0.705; H 4.133 2.544 -1.611; H 2.879 3.320 -2.613; H 3.174 3.894 -0.951", "run_times": ["ωB97X-D3(BJ) relaxations of a neutral species, with its vibrations, and its single points in four functionals and with spin–orbit coupling, and its ions at that structure, its Hartree–Fock orbitals and its dipole in small fields, in PySCF (10 atoms): 367 s on 4 vCPUs (AMD EPYC).", "ωB97X-D3(BJ) single points of a neutral and its cation, with the neutral's Hartree–Fock orbitals and G0W0 levels, in PySCF (10 atoms): 30 s on 4 vCPUs (Intel Xeon)."]}